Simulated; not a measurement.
{"formula": "Gd5O4(SeO3)2Br3", "space_group": "C2/m", "property": "magnetic ordering temperature, exchange couplings and magnons", "method": {"name": "r²SCAN fit to collinear orders' energies, with a classical Monte Carlo", "program": "The DFT code and UppASD 6.0.2", "known_error": "Our tests had too few crystals with such spins to give its error."}, "notes": ["These values belong to the calculated collinear order, which may well not be the real one, and another order would have others.", "The couplings are from the energies of collinear orders, with the relaxed crystal held. 25 runs were made, in cells of up to 40 atoms. The k-meshes have 15 to 30 points.", "The magnons are from linear spin-wave theory without anisotropy.", "The Curie–Weiss temperature is much rougher than an ordering temperature, and can have the wrong sign where couplings compete.", "A coupling's neighbours are the number of such pairs that an atom of its first site has, on average.", "With the same couplings, quantum spins S would have mean-field and Curie–Weiss temperatures (S + 1)/S times as large as these classical ones.", "The model leaves out the spins' dipolar energy, which matters where they order at a few kelvin.", "An element's sites are numbered as they come in the structure.", "The remaining notes are on the crystal's structure and ground state.", "The gap in r²SCAN is typically 20 to 30% too narrow, by our tests.", "r²SCAN can choose the wrong magnetic order, or give one to a crystal that really has none."], "caution": "Some of these results are doubtful; see the notes after them.", "structure": {"cell": {"a": 12.444, "b": 5.506, "c": 10.126, "beta": 91.77}, "sites": [["Gd", "2a", 0, 0, 0], ["Gd", "4i", 0.2912, 0, 0.1014], ["Gd", "4i", 0.3925, 0, 0.7696], ["Se", "4i", 0.0835, 0, 0.6958], ["Br", "2d", 0, 0.5, 0.5], ["Br", "4i", 0.1796, 0, 0.3623], ["O", "4i", 0.2136, 0, 0.7403], ["O", "8j", 0.0466, 0.2363, 0.7998], ["O", "8j", 0.1463, 0.2533, 0.0579]], "relaxed_in": "r²SCAN", "starting_structure": "a calculated one from the Open Quantum Materials Database"}, "values": {"neel_temperature_K": null, "mean_field_temperature_K": 10, "curie_weiss_temperature_K": -15, "model_keeps_the_order": true, "magnon_bandwidth_meV": 0.78, "fastest_magnon_speed_km_per_s": 0.099, "mean_spins_with_what_they_induce_μB": {"Gd1": 7.0, "Gd2": 7.0, "Gd3": 7.0}, "chief_couplings": [{"pair": "Gd2–Gd2", "distance_Å": 3.57, "neighbours": 2, "spins": "opposed", "J_meV": -1.28}, {"pair": "Gd2–Gd2", "distance_Å": 5.51, "neighbours": 2, "spins": "parallel", "J_meV": -0.02}, {"pair": "Gd2–Gd3", "distance_Å": 3.62, "neighbours": 1, "spins": "opposed", "J_meV": -0.9}, {"pair": "Gd2–Gd3", "distance_Å": 3.83, "neighbours": 2, "spins": "parallel", "J_meV": -0.4}, {"pair": "Gd1–Gd2", "distance_Å": 3.74, "neighbours": 2, "spins": "opposed", "J_meV": -0.83}, {"pair": "Gd1–Gd2", "distance_Å": 3.94, "neighbours": 4, "spins": "parallel", "J_meV": -0.23}, {"pair": "Gd1–Gd3", "distance_Å": 3.82, "neighbours": 4, "spins": "opposed", "J_meV": -0.31}, {"pair": "Gd1–Gd3", "distance_Å": 5.48, "neighbours": 2, "spins": "parallel", "J_meV": 0.02}, {"pair": "Gd3–Gd3", "distance_Å": 6.15, "neighbours": 1, "spins": "opposed", "J_meV": -0.19}]}, "ground_state": {"method": "r²SCAN", "program": "dft", "energy_above_hull_meV_per_atom": 0, "magnetic_order": "antiferromagnetic", "kind_of_order_is_decided_in_this_method": false}, "notes_on_the_results": {"notes": ["They are fitted to E = −Σ J e·e over pairs of unit vectors, so a positive J favours parallel spins. There are 16 couplings, out to 6.6 Å, which take in those of longer bonds. Of the couplings, 7 are too small to tell from none, and taken as none. The fit misses the energies by 0.01 meV per spin, where those energies span 3.0 meV per spin.", "All of one atom's couplings add up to: Gd1 +2.02, Gd2 +2.99, Gd3 +0.94 meV. In such a sum each counts as positive where it favours this order. In the model, parallel spins lie 3.0 meV per spin above this order, with the structure held.", "In the model this order is stable against every small turn, so no spiral, canting or other order lies lower.", "In a classical Monte Carlo (UppASD) it orders at 3.1 K, against 10 K in mean field. Many other orders have almost the same energy, and the order in which the simulated sample began may only be frozen in, so the Monte Carlo's figure is an upper bound.", "The remaining notes are on the crystal's structure and ground state.", "The magnetic order is undecided, since the lowest states are too close to rank with confidence."]}, "run_times": {"this_property": ["r²SCAN single point, 18 runs (40 atoms, spin-polarised): from 12 s (15 k-points) to 47 s (16 k-points) on 16 vCPUs (AMD EPYC), summing to 6.6 min.", "r²SCAN single point, 7 runs (20 atoms, 30 k-points, spin-polarised): 22 to 49 s each on 4 vCPUs (AMD EPYC), summing to 4.1 min.", "UppASD, classical Heisenberg Monte Carlo temperature scan with the model's ground state and spin waves (10 spins and 46 couplings per cell, supercells of some thousands of spins): 17 s on 16 vCPUs (Intel Xeon).", "Together these used 2.1 vCPU-hours."]}}